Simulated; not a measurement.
{"formula": "Cd3P2", "space_group": "P4_2/nmc", "property": "the gap in a hybrid whose share of exact exchange follows the crystal's screening", "method": {"name": "a dielectric-dependent hybrid, starting from the crystal as relaxed in r²SCAN", "program": "dft", "run_in": "DD-r²SCANH with spin–orbit coupling", "in_general": "DD-r²SCANH is r²SCAN with a share 1/ε∞ of exact exchange at every range. Elements beyond Ni bring spin–orbit coupling, except beside some lanthanides. Zero-point motion, narrowing wide gaps by up to 1 eV, is omitted. Allowing for both, over 39 solids (Riemelmoser et al., 2026, Nat. Commun. 17, 8323) its mean error was 0.1 eV for gaps under 4.5 eV and 0.4 above. HSE06 rivals it only below 2 eV. The DFT code gives the permittivity and the levels, and our own scripts find the band edges among them.", "caveats": ["This hybrid has no fitted number, but its authors chose r²SCAN as its base by agreement with measured band gaps, and this crystal may have been among those compared.", "This is the tetragonal Cd₃P₂, of the Zn₃P₂ type. It has also been described as cubic."]}, "notes": ["The DFT code calculated the crystal as relaxed in r²SCAN, with no atom moved, in the dielectric-dependent hybrid DD-r²SCANH, which here is r²SCAN with 7.5% exact exchange at every range."], "values": {"band_gap_by_DD-r²SCANH_in_eV": 0.7, "excess_of_the_least_direct_gap_over_the_band_gap_by_DD-r²SCANH_in_eV": 0, "electronic_permittivity_by_r²SCAN": 13.3}, "structure": {"origin_choice": 2, "cell": {"a": 8.788, "c": 12.341}, "sites": [["Cd", "8g", 0.25, 0.0398, 0.1325], ["Cd", "8g", 0.25, 0.5068, 0.3998], ["Cd", "8g", 0.25, 0.5355, 0.8511], ["P", "4c", 0.75, 0.25, 0.0073], ["P", "4d", 0.25, 0.25, 0.4906], ["P", "8f", 0.0075, 0.9925, 0.25]], "relaxed_in": "r²SCAN", "starting_structure": "a calculated one from the Materials Project"}, "notes_on_the_results": {"notes": ["That share is the inverse of the electronic permittivity, which by perturbation theory in r²SCAN is 13.3, the mean of the principal values 13.3, 13.3 and 13.4.", "Band gap in DD-r²SCANH, with spin–orbit coupling: 0.70 eV, direct, at Γ. Without the coupling the band gap is 0.71 eV. The change that the coupling makes was found on a coarser k-mesh."]}, "run_times": {"this_calculation": ["r²SCAN DFPT permittivity and Born charges with their ground state (40 atoms, 36 k-points, 144-point k-mesh for the density and further k-points of its own for the field's response): 7.3 min on 16 vCPUs (Intel Xeon).", "r²SCAN-based global hybrid single point, 2 runs (40 atoms): 96 s (8 k-points) and 99 s (4 k-points) on 32 vCPUs.", "r²SCAN-based global hybrid single point with band energies, 2 runs (40 atoms, bands at 2 k-points): 80 s (4 k-points) and 2.4 min (8 k-points) on 32 vCPUs (AMD EPYC).", "r²SCAN+SOC single point with band energies (40 atoms, 18 k-points, with a search for the band edges over many further k-points): 70 s on 16 vCPUs (Intel Xeon).", "r²SCAN-based global hybrid+SOC single point (40 atoms, 4 k-points): 62 min on 32 vCPUs (AMD EPYC).", "Together these used 39 vCPU-hours."]}}